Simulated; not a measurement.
{"property": "capture of carriers at a defect's level", "host": "Hf₀.₅Zr₀.₅O₂ in hafnia's polar orthorhombic form, with Hf and Zr in alternate (001) planes", "formula": "HfZrO4", "space_group": "Pc", "defect": "W on a site of Hf", "symbol": "W_Hf", "level": "(-1/-2)", "series": ["Capture at the levels of W_Hf in Hf₀.₅Zr₀.₅O₂ in hafnia's polar orthorhombic form, with Hf and Zr in alternate (001) planes", "Capture at the (-1/-2) level of W_Hf in Hf₀.₅Zr₀.₅O₂ in hafnia's polar orthorhombic form, with Hf and Zr in alternate (001) planes, alone and with a neighbouring defect", "Capture at the (-1/-2) level of defects on a site of Hf in Hf₀.₅Zr₀.₅O₂ in hafnia's polar orthorhombic form, with Hf and Zr in alternate (001) planes", "Capture at the (-1/-2) level of W on a cation's site, in several hosts"], "method": "Every value is calculated by DFT, and not measured, in our plane-wave PAW DFT code. Each is under its method's name: the screened hybrid HSE06; DD-r²SCAN, which is r²SCAN with a share of 1/ε∞ = 0.205 of unscreened exact exchange; the middle-range hybrid HISS; or plain r²SCAN, whose gap is too narrow. The cell has 144 sites, on r²SCAN's lattice, with one mean-value k-point and smooth cutoffs centred on 510 eV (HSE06 and HISS) and 540 eV (DD-r²SCAN and r²SCAN). Each charge's start came from a search of many sites, shapes and spins in r²SCAN and HSE06, on an earlier build. HSE06 relaxed those starts. To find two states that a downhill path joins, one charge's structure is then given the other charge and relaxed. Each method relaxed both states at those spins, and followed each along the line through the minima, with closed shells kept unpolarised. Lower electronic states were searched for at both minima's structures, and not at the other points. The points take a looser SCF tolerance than the default, which moved a test's energy by under 0.2 meV. Where the carrier leaves its orbital on the defect, the difference of the two curves is extended as a straight line. Levels have Kumagai and Oba's correction (Phys. Rev. B 89, 195205), and count from that method's own band edges. The ions beyond the cell are added, as a second vibration that a point charge displaces, to the relaxation energies, Huang–Rhys factors, light, barriers and cross-sections. Cross-sections follow Alkauskas, Yan and Van de Walle (Phys. Rev. B 90, 075202), on each method's anharmonic curves. All take HSE06's electron–phonon coupling with the bands within 26 meV of the edge, uncorrected for the cell's charge, and a point charge's Sommerfeld factor at HSE06's harmonic mean mass. That analysis is by our own code. There is no spin–orbit coupling, dispersion term, vibrational entropy or narrowing of the gap by vibrations.", "lab_check": {"result": "This kind missed most of the marks that were set before it was compared with measurements. Only its levels passed. The figures are HSE06's, mostly for Si, Ge and GaN, and no gate oxide or silicon nitride was checked.", "levels": "Passed in HSE06 and DD-r²SCAN, and missed in the other two. 55 of 57 were found, and missed by 0.13 eV on average (10% of the gap), and by up to 0.67. DD-r²SCAN's missed by 0.13, HISS's by 0.18 and r²SCAN's by 0.28. Differences within a host missed by 0.14 eV, which is 90% of their mean size, though those over 0.2 eV had the right sign in 93% of pairs. The only three in oxides (Ga₂O₃ and ZnO) were all about 0.4 eV too shallow (34 to 71% of their depth). HSE06's gaps of GaN and AlN are 8% too narrow, and the other hybrids' 5 to 16% too wide. Oxides' gaps may be further off.", "relaxation_energies": "Missed. 20 were too large by 0.17 eV on average (53% of the measured mean), as an offset and not a factor, and the other hybrids' were larger still. In GaN about 0.07 eV of that comes from how the measured ones are defined. Changes within a host were good to 28%, and those over 0.1 eV had the right sign in 96% of pairs. Ten phonon energies were 37% too low, largely as they leave out the ions beyond the cell.", "light": "Missed. All 16 energies were too low, by 0.45 eV on average (17%; DD-r²SCAN's missed by 12% and HISS's by 11%) and by up to 1.3 in ZnO, though changes over 0.2 eV within a host all had the right sign. Ten widths in GaN were within 11% on average, but their order was unreliable.", "cross_sections": "Missed badly. 30 of 44 got a value. The 16 that release under three times their relaxation energy were off by a median factor of 10, and by up to 10⁵. The other 14 were off by a median factor of about 6,000, and by up to 10¹⁰ or more, nearly all too low, as were all 7 at attractive centres.", "barriers": "Missed. The cross-sections' own had a value for only 11, which missed by 0.02 eV on average, or as much as their size. Of the 16 classical barriers on the curves, 8 were under 0.1 eV, and the rest were 0.12 to 2.3 eV. So a high barrier or a small cross-section here doesn't show that the real capture is slow."}, "known_error": "A random sample, of 69 levels of 25 defects, was repeated in HSE06 in a cell about twice as large, at one k-point. In gaps over 2 eV the levels moved by 0.3% of the gap on average, the relaxation energies by 1.5% of their mean and the barriers by 5% of theirs. In narrower gaps those were 1.3%, 7% and 27%, the last mostly in a few cases. Cross-sections typically moved under twofold, but at worst by over 10⁵ (in Ge). By the later, fuller set of those repeats, about one in nine distances between the minima, and one in seven Huang–Rhys factors, moved by 10% or more. Searching 26 crossings in all coordinates changed their barriers by about 20% of their mean, and lowered 5 by over 0.1 eV. In a small cell, VASP's HSE06 repeated 172 sums of the two relaxation energies to 0.3% of their mean in the wider gaps, and to 0.5% in the narrower. In one more it ended in another electronic state, and was 55% higher. A barrier that rests on an extended curve is rough. Searching 61 defects again, with three times the random moves, found a lower state at 7 of their 183 stable charges (4%).", "definitions": "Q is the mass-weighted distance along the straight line from the higher charge's minimum (x = 0) to the lower's (x = 1). A charge's relaxation energy is its energy at the other's structure above its own minimum. Its phonon energy is from the cell's curvature along Q about that minimum, and its Huang–Rhys factor counts the phonons in its relaxation. A barrier on the curves is the least classical energy at which the two states meet, with the carrier at its band's edge. Tunnelling or a crossing off the line can make a real activation energy far lower, and a repulsive centre's field adds to it. Marcus's is (released − λ)²/4λ, for the mean relaxation energy λ, where the two are within twofold. A capture is inverted if it releases more than the final charge's relaxation energy. Light's energies are vertical ones, between the level and that band's edge. They're given where they lie in the gap and both charges keep the carrier on the defect, and don't show that it glows. A width is at half height, for a Gaussian. It takes one vibration along the line for all those in the cell, and so is narrower than they would give wherever soft and stiff ones both take part. A cross-section is for direct capture by many phonons alone, into one final structure, and is the coefficient over √(3kT/m), with the density-of-states mass. It leaves out capture through excited or hydrogen-like states, other vibrations, Auger capture and light, so a real one can be far larger. The carrier is taken to be in its band, though many oxides trap holes by themselves. A host's atom between the sites, with an empty site beside it, has sometimes just swung aside by about 1 Å, with its bonds whole. A small v is a vacancy.", "notes_with_values_in_HSE06_unless_they_name_another_method": ["In this host HSE06 traps a hole with no defect, about 0.35 eV from its band's edge. So a defect binds one only by as much as its level is deeper than that.", "Some of these results are doubtful; see the notes after them."], "band_gap_eV": {"HSE06": 5.62, "DD-r²SCAN": 6.33, "HISS": 6.49, "r²SCAN": 4.47}, "level_above_valence_band_eV": {"HSE06": 5.06, "DD-r²SCAN": 5.52, "HISS": 5.93, "r²SCAN": 4.16}, "distance_between_the_minima_u½Å": {"HSE06": 3.8, "DD-r²SCAN": 3.8, "HISS": 3.67, "r²SCAN": 4.07}, "longest_move_of_an_atom_Å": {"HSE06": 0.26, "DD-r²SCAN": 0.25, "HISS": 0.22, "r²SCAN": 0.3}, "part_of_each_relaxation_energy_from_ions_beyond_the_cell_eV": 0.29, "states": [{"charge": -1, "net_spin_μB": 3, "structure_in_HSE06": "One W lies 0.31 Å from a 7-fold site of Hf, with 6 O at 2.06 to 2.21 Å.", "relaxation_energy_eV": {"HSE06": 1.23, "DD-r²SCAN": 1.26, "HISS": 1.29, "r²SCAN": 1.18}, "phonon_energy_meV": {"HSE06": 23, "DD-r²SCAN": 24, "HISS": 25, "r²SCAN": 22}, "Huang_Rhys_factor": {"HSE06": 44.0, "DD-r²SCAN": 44.0, "HISS": 43.0, "r²SCAN": 45.0}}, {"charge": -2, "net_spin_μB": 2, "structure_in_HSE06": "One W lies 0.51 Å from a 7-fold site of Hf, with 6 O at 2.07 to 2.27 Å and 1 Zr at 2.87 Å.", "relaxation_is_a_rough_one_from_an_extended_curve_in": "HSE06, DD-r²SCAN, HISS and r²SCAN", "relaxation_energy_eV": {"HSE06": 1.01, "DD-r²SCAN": 1.06, "HISS": 1.07, "r²SCAN": 1.02}, "phonon_energy_meV": {"HSE06": 25, "DD-r²SCAN": 25, "HISS": 26, "r²SCAN": 22}, "Huang_Rhys_factor": {"HSE06": 33.0, "DD-r²SCAN": 34.0, "HISS": 33.0, "r²SCAN": 37.0}}], "electron_capture": {"reaction": "W_Hf(-1) + e⁻ → W_Hf(-2)", "centre": "repulsive", "energy_released_eV": {"HSE06": 0.56, "DD-r²SCAN": 0.81, "HISS": 0.56, "r²SCAN": 0.31}, "barrier_rests_on_an_extended_curve_in": "HSE06, DD-r²SCAN, HISS and r²SCAN", "barrier_on_the_curves_eV": {"HSE06": 0.06, "DD-r²SCAN": 0.02, "HISS": 0.07}, "Marcus's_barrier_eV": {"HSE06": 0.07, "DD-r²SCAN": 0.03, "HISS": 0.08, "r²SCAN": 0.14}, "absorbed_light_that_frees_the_carrier_eV": {"HSE06": 1.78, "DD-r²SCAN": 2.07, "HISS": 1.86, "r²SCAN": 1.49}, "direct_multiphonon_cross_section_at_300_K_cm²": {"HSE06": 2.9e-17, "DD-r²SCAN": 1.6e-16, "HISS": 1.8e-17, "r²SCAN": 2e-18}, "its_range_among_the_hybrids_in_decades": 0.9, "in_HSE06": {"coupling_eV_per_u½Å": 0.022, "coupling_taken_at": "W_Hf(-2)", "Sommerfeld_factor_at_300_K": 0.015, "coefficient_at_300_K_cm³_per_s": 2.6e-10, "cross_section_cm²": {"150 K": 4.4e-18, "450 K": 7.1e-17}, "its_activation_energy_near_300_K_eV": 0.06}}, "hole_capture": {"reaction": "W_Hf(-2) + h⁺ → W_Hf(-1)", "centre": "attractive", "energy_released_eV": {"HSE06": 5.06, "DD-r²SCAN": 5.52, "HISS": 5.93, "r²SCAN": 4.16}, "barrier_on_the_curves_eV": {"HSE06": "over 2.5", "DD-r²SCAN": "over 2.5", "HISS": "over 2.5", "r²SCAN": "over 2.5"}, "Marcus's_barrier_eV": {"HSE06": "over 2.5", "DD-r²SCAN": "over 2.5", "HISS": "over 2.5", "r²SCAN": 2.13}, "emitted_light_eV": {"HSE06": 3.84, "DD-r²SCAN": 4.26, "HISS": 4.64, "r²SCAN": 2.98}, "its_width_at_0_K_eV": {"HSE06": 0.5, "DD-r²SCAN": 0.51, "HISS": 0.52, "r²SCAN": 0.49}, "doubts_on_the_cross_section": "In HSE06 the capture releases over three times its relaxation energy, where one vibration gives far too little, and other routes usually take over. An attractive centre often captures much faster through its hydrogen-like states.", "direct_multiphonon_cross_section_at_300_K_cm²": {"HSE06": "under 1e-24", "DD-r²SCAN": "under 1e-24", "HISS": "under 1e-24", "r²SCAN": "under 1e-24"}, "in_HSE06": {"coupling_eV_per_u½Å": 0.0058, "coupling_taken_at": "W_Hf(-2)", "Sommerfeld_factor_at_300_K": 18.0}}, "agreement_between_methods": {"the_level_lies": {"in the gap's upper half": "HSE06, DD-r²SCAN, HISS and r²SCAN"}, "the_lower_barrier_on_the_curves_is": {"the electron's": "HSE06, DD-r²SCAN, HISS and r²SCAN"}, "the_electron's_capture_is": {"not inverted": "HSE06, DD-r²SCAN, HISS and r²SCAN"}, "the_hole's_capture_is": {"inverted": "HSE06, DD-r²SCAN, HISS and r²SCAN"}, "range_of_λ_among_the_hybrids_as_percent_of_its_mean": 5}, "atoms_in_HSE06": {"orbital_that_takes_the_carrier": "By Löwdin's projections at x = 0.5 and one k-point, which can make like atoms differ, it has 37% on W1 (mostly d) and 32% on Zr1 (mostly d), and 4% on the half of the atoms that is furthest from the defect.", "bonds_and_near_distances_that_change_most_Å_from_-1_to_-2": ["O2–Zr4 3.129 → 2.831", "Zr1–W1 3.156 → 2.871", "O7–W1 2.810 → 3.023", "O5–W1 2.168 → 2.274", "Zr1–O8 2.111 → 2.217", "Zr2–O3 2.225 → 2.134"], "columns": "atom | place at x = 0, in Å from the defect's middle | move to x = 1, in Å | moments at x = 0 and 1, in μB | Bader charges likewise", "nearest_atoms": ["W1 | 0.00 0.00 0.00 | 0.19 0.03 0.07 | 2.23 1.62 | 2.07 1.74", "O1 | 0.25 0.91 1.83 | -0.11 -0.05 0.13 | 0.08 0.06 | -1.33 -1.33", "O2 | 1.55 0.99 -0.98 | -0.08 0.11 -0.22 | 0.07 0.05 | -1.35 -1.36", "O3 | 1.03 -1.47 1.11 | -0.06 -0.13 0.01 | 0.06 0.04 | -1.36 -1.36", "O4 | -1.10 1.59 -0.90 | 0.04 0.01 0.07 | 0.06 0.04 | -1.36 -1.35", "O5 | -1.59 -1.06 1.03 | 0.01 0.01 -0.01 | 0.05 0.02 | -1.36 -1.36", "O6 | 0.82 -1.44 -1.46 | 0.00 0.04 0.00 | 0.05 0.06 | -1.38 -1.39", "O7 | -1.98 -1.23 -1.58 | -0.01 -0.01 -0.02 | 0.03 0.01 | -1.34 -1.33", "Zr1 | 2.08 -0.07 2.38 | -0.08 0.01 -0.08 | 0.07 -0.08 | 2.71 2.49", "Zr2 | -0.57 -2.42 2.33 | -0.02 0.00 0.00 | 0.02 0.01 | 2.73 2.73", "Zr3 | -0.59 2.65 2.38 | -0.02 0.01 0.01 | 0.04 0.03 | 2.72 2.71", "Zr4 | -0.56 2.56 -2.68 | 0.03 -0.05 0.05 | 0.03 0.01 | 2.73 2.73", "O8 | 3.44 -1.08 3.62 | 0.01 -0.01 -0.02 | 0.00 0.00 | -1.39 -1.40"]}, "curves_in_HSE06": {"columns": "x | Q in u½Å | the cell's energy in eV above its own minimum, of W_Hf(-1) | of W_Hf(-2). Brackets mark a point that the curve leaves out, as one charge's electrons are changing their state there or before it, and a dash one that wasn't obtained.", "points": ["-1.52 | -5.76 | 2.606 | –", "-1.14 | -4.33 | 1.416 | –", "-0.77 | -2.94 | 0.621 | –", "-0.39 | -1.48 | 0.149 | (0.848)", "0.00 | 0.00 | 0.000 | (0.646)", "0.25 | 0.95 | 0.058 | 0.437", "0.50 | 1.90 | 0.231 | 0.219", "0.75 | 2.85 | 0.522 | 0.060", "1.00 | 3.80 | 0.939 | 0.000", "1.39 | 5.29 | 1.873 | 0.178", "1.71 | 6.48 | 2.898 | 0.626", "2.03 | 7.70 | 4.233 | 1.422", "2.35 | 8.93 | 5.904 | 2.621"]}, "host_crystal": {"primitive_cell_Å": ["0.0000 5.0511 0.0000", "-0.0077 0.0000 5.0781", "5.2654 0.0000 -0.0080"], "supercell_matrix": [[-2, 1, -1], [1, -2, -1], [-1, -2, 1]], "nearest_image_Å": 12.5, "means_over_directions_in_r²SCAN": {"optical_permittivity": 4.88, "static_permittivity": 23.6, "mean_longitudinal_optical_phonon_meV": 83}, "masses_of_one_band_and_valley_in_HSE06": {"electron": {"density_of_states": 1.8, "harmonic_mean": 1.8}, "hole": {"density_of_states": 2.5, "harmonic_mean": 1.7}}}, "notes_on_the_results": {"notes_with_values_in_HSE06_unless_they_name_another_method": ["W_Hf(-2) is never the lowest charge (a negative U), by at least 0.03 eV: -1 and -3 are equal at 5.03 eV from the valence band's edge."]}, "run_times": ["HSE06 relaxation and search for lower electronic states in our DFT code, 3 runs (144 atoms): 34 to 44 s each on one H100.", "HSE06 in our DFT code: both charges' relaxations, the points of both curves, and the searches for lower electronic states (144 atoms): 291 s on one H100.", "HSE06 relaxation of the perfect supercell, and band edges in the primitive cell, in our DFT code (144 atoms): 24 s on one H200.", "HSE06 electron–phonon couplings with the band edges in our DFT code (144 atoms): 110 s on one H100.", "DD-r²SCAN in our DFT code: both charges' relaxations, the points of both curves, and the searches for lower electronic states (144 atoms): 391 s on one H100.", "DD-r²SCAN relaxation of the perfect supercell, and band edges in the primitive cell, in our DFT code (144 atoms): 24 s on one H200.", "HISS in our DFT code: both charges' relaxations, the points of both curves, and the searches for lower electronic states (144 atoms): 363 s on one H100.", "HISS relaxation of the perfect supercell, and band edges in the primitive cell, in our DFT code (144 atoms): 34 s on one H200.", "r²SCAN in our DFT code: both charges' relaxations, the points of both curves, and the searches for lower electronic states (144 atoms): 1,997 s on 32 vCPUs (AMD EPYC 9755).", "r²SCAN relaxation of the perfect supercell, and band edges in the primitive cell, in our DFT code (144 atoms): 17 s on 32 vCPUs (AMD EPYC)."]}